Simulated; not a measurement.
{"formula": "CsC4O3N2H4I", "space_group": "P-1", "property": "lattice thermal conductivity", "of": {"temperature_K": 600}, "method": {"name": "the phonons' Boltzmann equation with three-phonon, four-phonon and isotope scattering, and wave-like tunnelling between branches, on forces from r²SCAN", "program": "The DFT code, phono3py 4.13 and FourPhonon 1.3, with our own scripts for the force constants", "known_error": "In our tests near 300 K, some in PBEsol, crystals that were too anharmonic for this method or had imaginary modes came out at 0.3 to 4 times the measured value."}, "notes": ["Wavevectors q are in the reciprocal axes of the conventional cell.", "The values leave out spin–orbit coupling.", "The remaining notes are on the crystal's structure and ground state.", "The gap in r²SCAN is typically 20 to 30% too narrow, by our tests.", "With spin–orbit coupling a gap in r²SCAN is usually too narrow, so it needn't be nearer the real one than the gap without."], "caution": "Some of these results are doubtful; see the notes after them.", "values": {"conductivity_W_per_m_K": null}, "structure": {"cell": {"a": 7.363, "b": 7.589, "c": 9.414, "alpha": 110.54, "beta": 101.26, "gamma": 95.92}, "sites": [["Cs", "2i", 0.1745, 0.4053, 0.289], ["C", "2i", 0.2413, 0.9198, 0.6582], ["C", "2i", 0.33, 1.0003, 0.8307], ["C", "2i", 0.359, 0.2279, 0.6487], ["C", "2i", 0.3866, 0.2132, 0.9063], ["O", "2i", 0.1521, 0.7568, 0.5882], ["O", "2i", 0.393, 0.3219, 0.5721], ["O", "2i", 0.4291, 0.2981, 0.0491], ["N", "2i", 0.2764, 0.037, 0.5801], ["N", "2i", 0.3973, 0.3097, 0.8097], ["H", "2i", 0.2411, 0.9489, 0.8935], ["H", "2i", 0.233, 0.9807, 0.4596], ["H", "2i", 0.4538, 0.454, 0.8598], ["H", "2i", 0.4603, 0.9427, 0.8461], ["I", "2i", 0.1328, 0.8417, 0.1605]], "relaxed_in": "r²SCAN", "starting_structure": "a measured one from the Crystallography Open Database"}, "ground_state": {"method": "r²SCAN", "program": "dft", "energy_above_hull_meV_per_atom": 79, "magnetic_order": "none"}, "notes_on_the_results": {"notes": ["The conductivity isn't settled, since the calculation gives its phonons a mean width of 40.2% of their frequencies, counting none as over 100%, which is too wide for the method, whose limit is 8%. That width may be the method's error, since the crystal has stiff bonds, with phonons up to 3237 cm⁻¹, and where such bonds swing, as in a molecular ion, this method can overstate four-phonon scattering. Without four-phonon scattering, whose calculated rates are unsure once they are so high, the mean width would be 7.0%. The fitted force constants give no imaginary phonon.", "The solution itself came to 1.24 W/(m K), as a mean over directions. That and the figures below may be far off, and count as no values. In our tests, crystals that were too anharmonic mostly came out at 0.4 to 0.9 times their measured conductivities, but CuI at 4 times. The force constants were fitted to the forces in 142 randomly displaced supercells, with Born charges found by perturbation theory with r²SCAN.", "By direction, the solution came to 1.11 W/(m K) along a, 1.34 along b and 1.35 along c, and its principal values are 1.02, 1.20 and 1.51. The lowest lies 26° from a.", "The heat capacity is 1.81 MJ/(m³ K). In displacements as large as classical thermal motion's, the cubic forces are 19% of the harmonic ones. The strongest bonds set that figure, which says little of a loosely held atom. Over all the modes, most of which carry little heat, the phonons' widths are on average 40.2% of their frequencies, and would be 7.0% without four-phonon scattering. Four-phonon collisions make 53% of the scattering of those that carry the heat.", "Half of the heat is carried by phonons below 23 cm⁻¹, and nine tenths below 49, in a spectrum that reaches 3237 and whose widest gap runs from 1765 to 2980. Half is carried by free paths of over 2.6 nm, in modes that hold 0.40% of the heat capacity. Half is carried by phonons that are faster than 1.5 km/s, and half by those that live longer than 1.5 ps. These medians follow whichever modes still carry the heat, so more scattering can raise them.", "By frequency, in steps of 10 cm⁻¹ from zero, the shares of the heat are 7, 33, 29, 14, 8, 3, 1 and 1%, with 4% above 80. By branch, counted from the lowest at each wavevector, the first 6 carry 23, 32, 23, 4, 3 and 3%, and the other 84 together 12%.", "These are the 8 modes with the largest shares of the heat on this mesh of 175 wavevectors, each with its number of equivalent wavevectors, its frequency, speed and lifetime, and their joint share: branch 1 at q = (1/7, 0, 0), ×2, 9 cm⁻¹, 1.5 km/s, 10 ps, 5.3%; branch 2 at q = (1/7, 0, 0), ×2, 10 cm⁻¹, 1.9 km/s, 5.2 ps, 4.5%; branch 3 at q = (0, 0, 1/5), ×2, 25 cm⁻¹, 2.9 km/s, 1.5 ps, 3.5%; branch 3 at q = (1/7, 0, 0), ×2, 16 cm⁻¹, 2.3 km/s, 2.7 ps, 3.3%; branch 2 at q = (0, 0, 1/5), ×2, 14 cm⁻¹, 1.8 km/s, 3.5 ps, 3.0%; branch 3 at q = (0, 1/5, −1/5), ×2, 28 cm⁻¹, 2.3 km/s, 1.8 ps, 3.0%; branch 3 at q = (1/7, −1/5, 0), ×2, 24 cm⁻¹, 2.4 km/s, 1.6 ps, 2.8%; branch 2 at q = (1/7, −1/5, 0), ×2, 18 cm⁻¹, 1.6 km/s, 3.6 ps, 2.8%. The modes nearest Γ also stand for the longer waves that the mesh misses, so their shares, and those of the lowest frequencies, depend on the mesh. The four-phonon rates are sampled at random, so the lifetime and share of a mode that is scattered mostly that way can be far off.", "It would be 10% higher without four-phonon scattering, the same with one isotope of each element, and the same by relaxation times. Tunnelling between modes gives 95% of it, or 1.2 W/(m K), which is left out of the shares of the heat above. In grains of 100 nm, whose walls scatter every phonon, it is 1.24 W/(m K), or 100% as much. That includes 1.2 W/(m K) of tunnelling, which was calculated again with the walls' scattering added to the modes' widths. Of the heat in those grains, tunnelling aside, half is carried below 24 cm⁻¹ and nine tenths below 49, and the lowest three branches carry 77%. With tunnelling, the conductivity within such a grain is 1.11 W/(m K) along a, 1.34 along b and 1.35 along c. Tunnelling isn't calculated again for the mean values without four-phonon scattering and with one isotope of each element, but is held at 1.2 W/(m K).", "By the fitted force constants, the lowest optical mode at Γ is 30 cm⁻¹, with 51% of its kinetic energy on I, 18% on Cs, 11% on O and 10% on C; and the lowest mode of the waves that double the cell, at q = (0, 0, 1/2), is 17 cm⁻¹, moving the atoms mostly along a, with 54% of its kinetic energy on I, 17% on Cs and 12% on C. Under 40 cm⁻¹ the fit can be off by tens of cm⁻¹, and can hide a weak instability. A mode can be low because its atoms are heavy, so these shares needn't show which atom is held most loosely.", "At 600 K its phonons are strongly damped. Heat then also shifts their frequencies, which is left out, and can change the value by a third or more. The widths and the four-phonon share may be too high, and the conductivity too low, since the crystal has stiff bonds, with phonons up to 3237 cm⁻¹, and where such bonds swing, as in a molecular ion, this method can overstate four-phonon scattering. Hydrogen's zero-point motion is large, and its effect on the force constants is left out. In our test, r²SCAN gave LiH 1.5 times its measured conductivity, and NaH 3 times a pressed pellet's.", "In its harmonic spectrum, by frozen waves, a mode at Γ or on the zone's boundary is too soft, beside the calculation's noise, to be sure of its frequency or that it's real."]}, "run_times": {"this_property": ["Drawing of randomly displaced supercells: 5 s on 4 vCPUs (AMD EPYC).", "r²SCAN single point, 146 runs: from 6 s (120 atoms, 2 k-points) to 36 s (150 atoms, 4 k-points) on 16 vCPUs, summing to 32 min.", "r²SCAN DFPT permittivity and Born charges with their ground state (30 atoms, 3×3×3 k-mesh, further k-points of its own for the field's response): 20 s on 16 vCPUs (AMD EPYC).", "phono3py and FourPhonon, phonon Boltzmann transport with three-phonon scattering and randomly sampled four-phonon processes, after a fit of force constants to given forces (30 atoms, 175 three-phonon q-points): 23 min on 32 vCPUs (Intel Xeon).", "Together these used 21 vCPU-hours."]}}